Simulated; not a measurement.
{"fragment": "SiH3CH3", "formula": "SiCH6", "face": "tetragonal WSi₂(112)", "about": "Part of a network of reactions for the thermal atomic layer deposition of WSi2 on itself. The slab was cut from the crystal at rev-vdW-DF2's lattice (a = 3.226, c = 7.858 Å), and is 8.4 Å thick, with its lowest 57% of atoms held and Si outermost. In rev-vdW-DF2 it had the lowest surface energy of 19 endings of 9 low-index faces that aren't polar, each in its smallest cell, at chemical potentials midway between those of the film's equilibria with its two neighbouring solids. In rev-vdW-DF2's tests of this slab with Cl, CO and an adatom, a finer k-mesh than the energies' moved an energy of adsorption by up to 0.005 eV (0.3%), a wider cell (where the site was the same) by 0.04 eV (2.4%), and more held layers by 0.09 eV (5.5%), where the percentages are of those energies' mean size. Its outer atoms shift off their symmetric places, in patterns that lie within 0.02 eV a cell of one another. The film is taken to be this form of the crystal, though it may grow in another, or be amorphous.", "method": "Plane-wave PAW DFT. rev-vdW-DF2 made the structures and vibrations, from starts that learned potentials proposed, and r²SCAN+rVV10, optB88-vdW and RPBE are single points on those structures. optB88-vdW is close kin to rev-vdW-DF2, so their agreement shows little, and RPBE has no dispersion, so it binds large fragments too weakly. A star marks what is adsorbed. Each fragment is alone in its cell on a clean face, where a film that grows is crowded and rough. Energies are electronic, with no zero-point energy unless they say so. The slab is W24Si60, with its lowest 48 atoms held, in a cell of 1.24 nm² by 27.5 Å, with a dipole correction. Its k-mesh is 2×2 shifted for structures and 3×3 for energies, which are extrapolated from a Gaussian smearing of 0.2 eV. Each energy had a search for lower electronic states. rev-vdW-DF2's also tested for a magnet, and the other methods have spin only where it found one. Free molecules and solids were relaxed in rev-vdW-DF2 too, in cells and meshes of their own, and each method has one cutoff for them and the slab. Atoms count as bonded within 1.22 times the sum of their covalent radii plus 0.1 Å, and hollows of different stacking aren't told apart. Wavenumbers are with the slab held still, so by the reduced mass the stretch of a bond to one of its atoms is too low, by up to about half where that atom is much the lighter.", "search": "The learned potential PET-MAD relaxed 40 starts, which were made by bringing the free molecule down onto the face, so a form that lies behind a barrier isn't among them. It then tried 16 changes to the lowest. Another learned potential relaxed 96 more starts. DFT relaxed 5 of the proposed structures.", "known_errors": ["Against 9 binding energies of H, O and small molecules on Ru, Rh and Ir, derived from measurements, the mean absolute error was 0.33 eV (29% of the mean size) in rev-vdW-DF2, 0.49 (43%) in r²SCAN+rVV10, 0.33 (29%) in optB88-vdW and 0.29 (25%) in RPBE. In rev-vdW-DF2, all of them were too strong. RPBE's error is mostly that of NH₃ and two alkanes, which it binds too weakly or not at all. In rev-vdW-DF2, 7 differences between them of over 0.2 eV (0.61 on average) were 25% off, and 100% had the right sign. So rev-vdW-DF2 missed our pass mark (0.2 eV and 25%, with differences under 50% off and 85% right in sign). Trends between faces are barely tested. No measured case had a halogen, a precursor or a large ligand, or was on Mo or a compound.", "A random 75 early fragments were searched again, about three times as hard and from another seed. In rev-vdW-DF2 that found a state over 0.1 eV lower (3% of a mean formation energy) in 6 of them, by at most 0.8 eV. The larger ones among them had had about 50 to 65 starts on PET-MAD, where later ones have 112."], "adsorption_energy_eV": {"reaction": "SiH3CH3(g) → SiH3CH3*", "rev-vdW-DF2": -0.31, "r²SCAN+rVV10": -0.32, "optB88-vdW": -0.38, "RPBE": 0.15, "range": "0.53 eV, 183% of their mean size (0.07 eV without RPBE)", "signs": "differ, but only by RPBE's"}, "formation_energy_eV": {"reaction": "CH4(g) + SiH4(g) → SiH3CH3* + H2(g)", "rev-vdW-DF2": -0.07, "r²SCAN+rVV10": -0.06, "optB88-vdW": -0.13, "RPBE": 0.47, "range": "0.60 eV, 329% of their mean size (0.07 eV without RPBE)", "signs": "differ, but only by RPBE's"}, "desorption": {"about": "Whole, by detailed balance with an ideal gas, assuming that every collision sticks with no barrier, on 15 sites a nm². It may react sooner. The adsorbate's atoms vibrate harmonically on a rigid slab, with imaginary modes and those under 50 cm⁻¹ raised to that, which understates the entropy of what is loosely bound.", "°C": [200, 300, 400], "rev-vdW-DF2_zero_point_change_on_adsorbing_eV": 0.01, "free_energy_of_adsorption_at_10_Pa_eV": {"rev-vdW-DF2": [0.72, 0.92, 1.12], "r²SCAN+rVV10": [0.72, 0.92, 1.12], "optB88-vdW": [0.66, 0.86, 1.06]}, "log10_rate_constant_per_s": {"rev-vdW-DF2": [11.8, 12.2, 12.4], "r²SCAN+rVV10": [11.7, 12.1, 12.4], "optB88-vdW": [11.1, 11.6, 12.0], "range": [0.7, 0.6, 0.4]}, "unbound_at_this_structure_or_too_weakly_bound_for_a_rate_in": ["RPBE"]}, "in_rev-vdW-DF2": {"bonded": "no bond to the slab", "bonds_to_the_slab_Å": "none, and the nearest contact is 2.88 Å", "own_bonds_Å": {"C1–H2": 1.1, "C1–H3": 1.1, "C1–H4": 1.1, "C1–Si5": 1.88, "Si5–H6": 1.49, "Si5–H7": 1.5, "Si5–H8": 1.5}, "bader_charge_e": -0.03, "bader_charges_e": {"C1": -0.72, "H2": 0.02, "H3": 0.01, "H4": 0.02, "Si5": 2.66, "H6": -0.66, "H7": -0.67, "H8": -0.67}, "work_function_eV": {"clean": 4.63, "with_it": 4.55}, "largest_move_of_a_slab_atom_Å": 0.04, "wavenumbers_cm-1": "33 40 51 64 80 99 204 499 506 683 848 854 905 914 925 1238 1397 1404 2103 2134 2154 2938 3009 3022", "structure_Å": "C1 0.00 0.00 3.01; H2 0.99 0.03 3.48; H3 0.14 0.16 1.93; H4 -0.60 0.83 3.40; Si5 -0.84 -1.65 3.32; H6 -1.02 -1.89 4.78; H7 -2.19 -1.69 2.67; H8 -0.03 -2.77 2.75"}, "run_times": ["a search for a fragment's poses with the learned potential PET-MAD (92 atoms): 195 s on 16 vCPUs (AMD EPYC).", "relaxations with a learned potential, and not DFT (92 atoms): 16 s on one shared H100.", "rev-vdW-DF2 relaxation of a slab, 6 runs (84 to 92 atoms): 26 to 405 s each on 16 vCPUs (AMD EPYC, Intel Xeon).", "rev-vdW-DF2 single point on a slab, with a search for lower electronic states, 3 runs (84 to 92 atoms): 15 to 298 s each on 16 vCPUs (AMD EPYC).", "r²SCAN+rVV10 single point on a slab, with a search for lower electronic states, 2 runs (84 to 92 atoms): 90 to 186 s each on 16 vCPUs (AMD EPYC).", "optB88-vdW single point on a slab, with a search for lower electronic states, 2 runs (84 to 92 atoms): 30 to 58 s each on 16 vCPUs (AMD EPYC).", "RPBE single point on a slab, with a search for lower electronic states, 2 runs (84 to 92 atoms): 39 s each on 16 vCPUs (AMD EPYC, Intel Xeon).", "rev-vdW-DF2 force constants of an adsorbate by finite differences in the DFT code, 2 runs (92 atoms): 363 to 511 s each on 16 vCPUs (AMD EPYC)."]}